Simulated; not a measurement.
{"formula": "KCdAu3(CN)6", "space_group": "P312", "property": "spin–orbit splittings at the band edges", "method": {"name": "r²SCAN with spin–orbit coupling", "program": "dft", "known_error": "In our tests on 11 semiconductors with no atom heavier than tellurium, r²SCAN's split-off energies were typically 5% under the measured ones (in Carrier and Wei, arXiv:cond-mat/0403409), while its gaps are usually too narrow, and its spin splittings have had only one test against measurement (Sakano et al., arXiv:1205.3005)."}, "notes": ["The bands, and so the gap, were made self-consistent with spin–orbit coupling, with no atom moved.", "The remaining notes are on the crystal's structure and ground state.", "The gap in r²SCAN is typically 20 to 30% too narrow, by our tests.", "With spin–orbit coupling a gap in r²SCAN is usually too narrow, so it needn't be nearer the real one than the gap without."], "values": {"r²SCAN_gap_without_the_coupling_eV": 2.39, "r²SCAN_gap_with_the_coupling_eV": 2.1, "valence_top_at": "Γ", "conduction_bottom_at": "Γ", "valence_spin_splitting_meV": 0, "valence_spin_splitting_coefficient_α_eV_Å": "under 0.05", "conduction_spin_splitting_meV": 0, "conduction_spin_splitting_coefficient_α_eV_Å": "under 0.05"}, "structure": {"cell": {"a": 6.833, "c": 8.27}, "sites": [["K", "1a", 0, 0, 0], ["Cd", "1c", "1/3", "2/3", 0], ["Au", "3k", 0.8296, 0.1704, 0.5], ["C", "6l", 0.3366, 0.0257, 0.2921], ["N", "6l", 0.0633, 0.392, 0.1707]], "relaxed_in": "r²SCAN", "starting_structure": "a measured one from the Crystallography Open Database"}, "ground_state": {"method": "r²SCAN", "program": "dft", "energy_above_hull_meV_per_atom": 248, "magnetic_order": "none"}, "notes_on_the_results": {"notes": ["Without the coupling, neither edge is a threefold level that lies clear of the other bands, so no split-off energy is given.", "Spins at the valence edge: the band's two branches lie within 1 meV of each other. Near Γ they have no splitting that is linear in k, or one with a coefficient under 0.05 eV Å. The fit gives about 0.013, which is too small to be resolved here.", "Spins at the conduction edge: the band's two branches lie within 1 meV of each other. Near Γ they have no splitting that is linear in k, or one with a coefficient under 0.05 eV Å. The fit gives about 0.024, which is too small to be resolved here."]}, "run_times": {"this_property": ["r²SCAN+SOC single point with band energies (17 atoms, 48 k-points, with a search for the band edges over many further k-points): 37 s on 16 vCPUs (AMD EPYC)."]}}